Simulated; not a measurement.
{"material": "amorphous Ca₀.₉Sc₀.₁O₁.₀₅ on 4H-SiC", "family": "amorphous insulators on GaN and silicon carbide", "design": {"channel": "4H-SiC", "host": "Ca", "guest": "Sc", "share": 0.1, "nitrogen": 0}, "what": "one cell of amorphous Ca₀.₉Sc₀.₁O₁.₀₅", "formula": "Ca50Sc6O59", "method": "Quenched from the melt with the learned potential PET-MAD, which also gave the vibrations, and relaxed with its cell in r²SCAN (our DFT code). The gap with vibrations is from one snapshot, so its difference from the gap at rest is noisy. A gap is at Γ. It passes over one filled level for every 20 anions, and up to as many empty ones that are spread over fewer than ten atoms. Our DFT code is version 0.2.0, and VASP is version 6.6.1, in our patched build r10. PET-MAD gives forces in two ways, as the gradient of its energy and by a quicker direct prediction, which needn't agree with it. This cell was quenched with the gradient, and the glasses in the method's own check against measurements with the direct forces. The optical permittivity is from r²SCAN in VASP.", "check_against_measurements": {"summary": "Barriers for holes were compared with 18 photoemission values from three groups, mostly of simple oxides on GaN. A change of insulator within one group's values was 0.63 eV off, against 1.03 eV for predicting no change, but among the metal oxides alone it was hardly better than predicting no change. Barriers for electrons failed the same check (1.6 eV off, no better than no change), and oxynitrides, the interface's own dipole and the other properties are unchecked.", "properties": {"barrier for holes": {"bar": "missed, with an error in a change of 0.63 eV, where 0.5 was allowed and predicting no change gives 1.03", "least_change_taken_as_resolved": "0.65 eV"}}, "failed": {"barrier for electrons": "an error in a change of 1.63 eV, against a bar of 0.50 and 1.60 for predicting no change"}}, "known_limit": "Against 12 measured cases on GaN and SiC, ten of this method's conduction edges were within about 0.8 eV, as often high as low. MgO's was about 3 eV too low, and that of an oxide of Al and Ti 1.5 eV too high. So a change in the barrier for electrons between insulators was no better than predicting none.", "caveats": ["By our own rule, a cell is partly crystallised if its cations' strongest Bragg peak is over half a perfect crystal's. Glassy ones have 0.15 to 0.4 of it, and some lie between.", "The hybrid's gaps of these glasses can miss those of real films by about 2 eV either way. Silica's is 9.9 eV against a measured 8.9 (Afanas'ev and Stesmans, 2000), and MgO's barriers on GaN are 2.3 eV for holes and 0.1 for electrons, against a measured 1.2 and 2.8 (Supardan and colleagues, 2019)."], "quench_ps": 13.8, "partly_crystallised": false, "density_g_cm3": 3.0, "optical_permittivity_zz": 3.405, "gap_ev": {"r2scan": 3.482, "hse06": 4.397, "dielectric_dependent_pbe0": 5.493, "dielectric_dependent_pbe0_with_vibrations": 5.098}, "cations": {"Ca": {"anions_around": 5.08, "median_bond_angstrom": 2.339}, "Sc": {"anions_around": 4.833, "median_bond_angstrom": 2.06}}, "largest_force_left_ev_angstrom": 0.012, "structure_from_learned_potential": {"lattice_angstrom": [[12.137, 0.0, 0.0], [0.0, 12.137, 0.0], [0.0, 0.0, 12.137]], "sites_fractional": [["Ca", 0.1308, 0.718, 0.7241], ["O", 0.2795, 0.9778, 0.5226], ["O", 0.8971, 0.2935, 0.1545], ["Sc", 0.6779, 0.3649, 0.4009], ["O", 0.6803, 0.7804, 0.3263], ["O", 0.7714, 0.9736, 0.645], ["Ca", 0.463, 0.4651, 0.2226], ["Ca", 0.7405, 0.4234, 0.1598], ["O", 0.682, 0.65, 0.8514], ["Ca", 0.9346, 0.9364, 0.7584], ["O", 0.0757, 0.3364, 0.6637], ["O", 0.6945, 0.4512, 0.5553], ["Ca", 0.1491, 0.057, 0.4128], ["Ca", 0.3394, 0.4003, 0.4473], ["Ca", 0.1711, 0.9853, 0.6719], ["O", 0.385, 0.3074, 0.2733], ["O", 0.6864, 0.2745, 0.2565], ["Ca", 0.7142, 0.8139, 0.7863], ["Ca", 0.6757, 0.0549, 0.7901], ["O", 0.2688, 0.3462, 0.8548], ["Ca", 0.2011, 0.5757, 0.2959], ["Ca", 0.9411, 0.8548, 0.9918], ["O", 0.8584, 0.3203, 0.453], ["O", 0.0415, 0.5318, 0.9131], ["Ca", 0.7025, 0.3138, 0.8767], ["Ca", 0.2553, 0.2526, 0.6447], ["O", 0.0988, 0.7254, 0.2843], ["O", 0.7731, 0.0306, 0.3837], ["O", 0.5807, 0.2589, 0.4687], ["O", 0.5681, 0.4141, 0.8003], ["O", 0.409, 0.5923, 0.919], ["O", 0.9131, 0.5259, 0.6599], ["Ca", 0.7484, 0.6149, 0.4213], ["O", 0.16, 0.6758, 0.5271], ["Ca", 0.5199, 0.6672, 0.3227], ["Ca", 0.2015, 0.2906, 0.2816], ["O", 0.0137, 0.9249, 0.3715], ["O", 0.4517, 0.6402, 0.6739], ["O", 0.477, 0.0759, 0.2392], ["Ca", 0.0501, 0.2608, 0.4927], ["Ca", 0.6211, 0.578, 0.686], ["O", 0.3693, 0.5642, 0.3716], ["Ca", 0.6215, 0.8433, 0.5092], ["O", 0.8015, 0.2712, 0.7201], ["O", 0.2874, 0.561, 0.1244], ["O", 0.5495, 0.1484, 0.6964], ["Ca", 0.6913, 0.7495, 0.1353], ["Ca", 0.9771, 0.1949, 0.7522], ["O", 0.0329, 0.1029, 0.587], ["Sc", 0.8347, 0.3892, 0.6096], ["Ca", 0.4363, 0.1718, 0.3981], ["Ca", 0.9685, 0.3989, 0.2981], ["Ca", 0.0272, 0.1652, 0.1265], ["Ca", 0.2391, 0.9168, 0.9256], ["O", 0.6133, 0.4984, 0.3304], ["Ca", 0.1248, 0.6315, 0.0436], ["O", 0.8364, 0.5264, 0.2813], ["O", 0.5377, 0.6387, 0.1313], ["Ca", 0.1023, 0.8888, 0.1978], ["Ca", 0.8621, 0.5833, 0.8546], ["Ca", 0.553, 0.2209, 0.1399], ["O", 0.548, 0.9131, 0.8017], ["Ca", 0.1923, 0.1753, 0.907], ["O", 0.1177, 0.8148, 0.0241], ["O", 0.932, 0.0026, 0.1329], ["Sc", 0.9482, 0.6453, 0.2496], ["O", 0.3597, 0.0786, 0.9762], ["O", 0.3014, 0.1123, 0.7467], ["O", 0.3911, 0.8222, 0.9965], ["O", 0.0363, 0.2887, 0.8989], ["O", 0.5061, 0.3806, 0.0617], ["O", 0.3847, 0.3739, 0.6157], ["O", 0.1981, 0.243, 0.0975], ["O", 0.8812, 0.7519, 0.1442], ["O", 0.1896, 0.5407, 0.7231], ["Ca", 0.0913, 0.5093, 0.5692], ["Ca", 0.3483, 0.6786, 0.5319], ["O", 0.7123, 0.7131, 0.596], ["Ca", 0.6155, 0.9739, 0.2941], ["Ca", 0.5838, 0.5248, 0.9515], ["Ca", 0.443, 0.192, 0.8488], ["O", 0.2625, 0.837, 0.7606], ["O", 0.1318, 0.4287, 0.4], ["Ca", 0.5122, 0.9619, 0.9929], ["Ca", 0.4266, 0.0049, 0.6527], ["O", 0.9167, 0.7574, 0.8058], ["O", 0.9203, 0.6954, 0.4228], ["O", 0.529, 0.0095, 0.4742], ["O", 0.0398, 0.5259, 0.1747], ["Sc", 0.0609, 0.7793, 0.4447], ["O", 0.2478, 0.2243, 0.4557], ["Sc", 0.1169, 0.4194, 0.8124], ["Sc", 0.3956, 0.6711, 0.0554], ["Ca", 0.5573, 0.3254, 0.6388], ["Ca", 0.3713, 0.4923, 0.7597], ["O", 0.2339, 0.9953, 0.2606], ["O", 0.7795, 0.4505, 0.9786], ["Ca", 0.3176, 0.3948, 0.0289], ["O", 0.0184, 0.8487, 0.6043], ["Ca", 0.9631, 0.4052, 0.0239], ["O", 0.6614, 0.9292, 0.1194], ["Ca", 0.8557, 0.8957, 0.2746], ["Ca", 0.8897, 0.7071, 0.6188], ["Ca", 0.3738, 0.931, 0.3797], ["Ca", 0.9098, 0.9866, 0.516], ["O", 0.6269, 0.151, 0.9581], ["O", 0.0388, 0.1999, 0.3149], ["O", 0.806, 0.9571, 0.8926], ["O", 0.4604, 0.7861, 0.4388], ["Ca", 0.8448, 0.1831, 0.304], ["Ca", 0.4284, 0.7599, 0.8112], ["O", 0.076, 0.0321, 0.8396], ["Ca", 0.7717, 0.0512, 0.0412], ["Ca", 0.6686, 0.1075, 0.5378], ["Ca", 0.3201, 0.1071, 0.1504]]}, "structure_after_r2scan": {"lattice_angstrom": [[12.083, -0.013, -0.173], [-0.013, 12.285, -0.196], [-0.173, -0.196, 12.005]], "sites_fractional": [["Ca", 0.1305, 0.7148, 0.7299], ["O", 0.2727, 0.9591, 0.5214], ["O", 0.8949, 0.2887, 0.1471], ["Sc", 0.68, 0.3683, 0.4006], ["O", 0.6812, 0.782, 0.328], ["O", 0.7698, 0.9752, 0.6421], ["Ca", 0.4626, 0.4687, 0.222], ["Ca", 0.7394, 0.4208, 0.1562], ["O", 0.6818, 0.6546, 0.8586], ["Ca", 0.9335, 0.9357, 0.7632], ["O", 0.0689, 0.3397, 0.6593], ["O", 0.698, 0.4529, 0.5578], ["Ca", 0.1499, 0.0544, 0.414], ["Ca", 0.3409, 0.4051, 0.4475], ["Ca", 0.1712, 0.9807, 0.6737], ["O", 0.3842, 0.3119, 0.2698], ["O", 0.6877, 0.2781, 0.2533], ["Ca", 0.7128, 0.8123, 0.7885], ["Ca", 0.673, 0.0513, 0.7912], ["O", 0.2696, 0.3451, 0.8535], ["Ca", 0.2001, 0.5718, 0.2949], ["Ca", 0.9348, 0.8481, 0.9943], ["O", 0.8616, 0.3242, 0.4505], ["O", 0.0384, 0.5284, 0.915], ["Ca", 0.7026, 0.3127, 0.873], ["Ca", 0.2559, 0.2535, 0.6428], ["O", 0.101, 0.723, 0.2863], ["O", 0.7738, 0.035, 0.3832], ["O", 0.5871, 0.2599, 0.4664], ["O", 0.5733, 0.4204, 0.798], ["O", 0.4133, 0.5994, 0.9164], ["O", 0.915, 0.5306, 0.6623], ["Ca", 0.7495, 0.6158, 0.4217], ["O", 0.1568, 0.6754, 0.5347], ["Ca", 0.5201, 0.6686, 0.3293], ["Ca", 0.201, 0.2839, 0.2837], ["O", 0.0128, 0.9217, 0.3727], ["O", 0.4484, 0.6382, 0.674], ["O", 0.4817, 0.0794, 0.2287], ["Ca", 0.0491, 0.2599, 0.4888], ["Ca", 0.6195, 0.5799, 0.6855], ["O", 0.3687, 0.5678, 0.3757], ["Ca", 0.6301, 0.8501, 0.5115], ["O", 0.8012, 0.2729, 0.7141], ["O", 0.2865, 0.5609, 0.1214], ["O", 0.5516, 0.1518, 0.698], ["Ca", 0.6873, 0.7477, 0.1345], ["Ca", 0.9757, 0.1964, 0.7439], ["O", 0.0384, 0.1045, 0.5822], ["Sc", 0.8399, 0.3914, 0.6102], ["Ca", 0.4416, 0.176, 0.3913], ["Ca", 0.9691, 0.3973, 0.2946], ["Ca", 0.0247, 0.1595, 0.1228], ["Ca", 0.2366, 0.9134, 0.9322], ["O", 0.6124, 0.501, 0.3339], ["Ca", 0.1195, 0.6303, 0.0486], ["O", 0.8369, 0.5239, 0.2824], ["O", 0.5345, 0.6388, 0.136], ["Ca", 0.0993, 0.885, 0.2012], ["Ca", 0.8621, 0.5837, 0.8554], ["Ca", 0.5517, 0.2235, 0.1343], ["O", 0.5463, 0.9137, 0.7991], ["Ca", 0.1929, 0.1746, 0.9032], ["O", 0.1153, 0.8113, 0.0245], ["O", 0.9327, 0.9973, 0.1328], ["Sc", 0.9466, 0.643, 0.2525], ["O", 0.3603, 0.0798, 0.9744], ["O", 0.3022, 0.1134, 0.74], ["O", 0.3934, 0.8247, 0.0026], ["O", 0.0378, 0.2892, 0.8924], ["O", 0.5064, 0.3823, 0.059], ["O", 0.3866, 0.3712, 0.616], ["O", 0.195, 0.2375, 0.0958], ["O", 0.8795, 0.747, 0.1449], ["O", 0.1889, 0.539, 0.7274], ["Ca", 0.0901, 0.5101, 0.5691], ["Ca", 0.3458, 0.6897, 0.5339], ["O", 0.7114, 0.7151, 0.5994], ["Ca", 0.6136, 0.9754, 0.2937], ["Ca", 0.5847, 0.5271, 0.9524], ["Ca", 0.4428, 0.1926, 0.8488], ["O", 0.2605, 0.835, 0.7657], ["O", 0.1362, 0.4251, 0.3997], ["Ca", 0.5119, 0.9653, 0.9961], ["Ca", 0.4275, 0.007, 0.6479], ["O", 0.9155, 0.758, 0.8096], ["O", 0.9223, 0.6947, 0.4244], ["O", 0.5273, 0.0153, 0.4707], ["O", 0.0386, 0.5222, 0.1762], ["Sc", 0.063, 0.7804, 0.4493], ["O", 0.2539, 0.2172, 0.4526], ["Sc", 0.116, 0.4191, 0.8116], ["Sc", 0.3931, 0.6727, 0.0559], ["Ca", 0.5608, 0.3257, 0.6384], ["Ca", 0.3712, 0.4929, 0.7604], ["O", 0.2347, 0.9947, 0.2584], ["O", 0.7801, 0.4506, 0.9761], ["Ca", 0.313, 0.3886, 0.0339], ["O", 0.016, 0.8512, 0.608], ["Ca", 0.9625, 0.401, 0.0208], ["O", 0.6686, 0.9271, 0.1212], ["Ca", 0.8518, 0.8976, 0.2708], ["Ca", 0.8912, 0.708, 0.6208], ["Ca", 0.3734, 0.929, 0.38], ["Ca", 0.911, 0.9861, 0.5163], ["O", 0.6265, 0.1503, 0.9593], ["O", 0.0372, 0.1975, 0.3112], ["O", 0.8044, 0.9562, 0.8936], ["O", 0.4638, 0.7912, 0.4453], ["Ca", 0.8432, 0.1847, 0.303], ["Ca", 0.4285, 0.761, 0.8132], ["O", 0.0782, 0.0322, 0.8409], ["Ca", 0.7714, 0.0512, 0.0437], ["Ca", 0.6722, 0.1125, 0.5395], ["Ca", 0.3185, 0.1049, 0.1489]]}, "run_times": ["r²SCAN and HSE06 on the channel's crystal in our DFT code (8 atoms): 8 s on 16 vCPUs (Intel Xeon).", "melt and quench of the insulator on the channel with PET-MAD, 10 runs (295 atoms): 693 to 1,524 s each on 16 vCPUs (AMD EPYC, Intel Xeon).", "r²SCAN relaxation of the stack in our DFT code, 10 runs (391 atoms): 559 to 1,238 s each on 16 vCPUs (AMD EPYC, Intel Xeon).", "melt, quench and vibrations of the glass with PET-MAD, on its energy's gradient, 6 runs (115 atoms): 4,518 to 4,684 s each on 4 vCPUs (AMD EPYC).", "r²SCAN relaxation of the glass in our DFT code, 6 runs (115 atoms): 84 to 730 s each on 16 vCPUs (AMD EPYC, Intel Xeon).", "levels of the glass in our DFT code, once with HSE06 and twice with dielectric-dependent PBE0, 6 runs (115 atoms): 312 to 742 s each on 16 vCPUs (AMD EPYC, Intel Xeon)."]}